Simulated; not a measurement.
{"formula": "Sc2Zn2Al", "space_group": "Immm", "property": "Bader charges", "method": {"name": "r²SCAN, with Bader's analysis of the density", "program": "our DFT code", "known_error": "In our tests on over 100 crystals, our DFT code's and VASP's mean charges of an element differed by 0.01 e in the median, and by about 0.3 e at most, in perchlorates, where our DFT code's match a calculation with all the electrons."}, "notes": ["A Bader charge is not an oxidation state: in a salt it's usually smaller, and in an alloy it also counts how the atoms share the space.", "Our own script averages the atoms' charges, and gives any maximum of the density on a bond between two like atoms of a non-metal or metalloid to those atoms.", "Electrons between the atoms, as in an electride, count as an atom's unless the density has a maximum there."], "caution": "The crystal's structure or ground state is in some doubt; see the notes after the results.", "values": {"mean_charges_e": {"Sc": 1.47, "Zn": -1.65, "Al": 0.37}, "mean_basin_volumes_Å3": {"Sc": 13.0, "Zn": 24.7, "Al": 17.3}}, "structure": {"cell": {"a": 4.103, "b": 5.345, "c": 8.444}, "sites": [["Sc", "4i", 0, 0, 0.2973], ["Zn", "4g", 0, 0.2728, 0], ["Al", "2b", 0, 0.5, 0.5]], "relaxed_in": "r²SCAN", "starting_structure": "a calculated one from the Alexandria database"}, "ground_state": {"method": "r²SCAN", "program": "our DFT code", "energy_above_hull_meV_per_atom": 82, "magnetic_order": "ferromagnetic", "kind_of_order_is_decided_in_this_method": false}, "notes_on_the_results": {"notes": ["The remaining notes are on the crystal's structure and ground state.", "The magnetic order is undecided, since the lowest states are too close to rank with confidence. DFT often gives a metal weak moments that the real one lacks, so this one's may not be real."]}, "run_times": {"this_property": ["Our DFT code, r²SCAN single point with Bader charges (5 atoms, 960 k-points, spin-polarised): 70 s on 4 vCPUs (Intel Xeon)."]}}